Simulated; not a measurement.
{"formula": "YPdGa2Al4", "space_group": "P4/mmm", "property": "surface energy and work function", "of": {"face": "(0 0 1)", "termination": "half a plane of Y, with Ga at 1.20 Å beneath it as cut"}, "method": {"name": "r²SCAN on a slab", "program": "dft", "known_error": "In our r²SCAN tests, work functions were 0.2 eV too low on average and up to 0.7 (37 faces of 16 crystals), and five elements' mean surface energies within 21% of measurement; compounds' are untested."}, "notes": ["The surface stress is rough: in our test on one face of a metal, it went from 0.8 to 1.9 N/m with the mesh and the thickness.", "The cut leaves half of one plane on each side, and a face that ends in a whole plane can have very different values.", "The cut breaks 23.0 Y–Al (3.43 Å), 23.0 Y–Ga (3.18 Å) and 5.8 Ga–Ga (2.39 Å) bonds per nm², for the two new faces together.", "The slab is bare and stoichiometric. A learned potential (PET-OMat) chose its cut and starting positions, from which r²SCAN relaxed it. A reconstruction may have been missed, and no other thickness was tried."], "structure": {"cell": {"a": 4.168, "c": 8.329}, "sites": [["Y", "1a", 0, 0, 0], ["Pd", "1b", 0, 0, 0.5], ["Ga", "2h", 0.5, 0.5, 0.1437], ["Al", "4i", 0, 0.5, 0.3278]], "relaxed_in": "r²SCAN", "starting_structure": "a guess, made by putting other elements into another crystal's structure, and relaxing or resizing it with learned potentials", "slab": {"atoms": 32, "thickness_A": 16.7, "surface_cell": {"a": 4.17, "b": 8.34, "gamma": 90.0}}}, "values": {"surface_energy_J_per_m2": 1.13, "work_function_eV": 3.56, "tensile_surface_stress_averaged_over_directions_N_per_m": 0.6, "outer_atoms_move_out_from_slab_middle_A": {"Y": -0.53}}, "ground_state": {"method": "r²SCAN", "program": "dft", "energy_above_hull_meV_per_atom": 0, "magnetic_order": "none"}, "run_times": {"this_property": ["The learned potential PET-OMat, first guess at the structure, which DFT may not use (8 atoms): 12 s on 4 vCPUs (Intel Xeon).", "The learned potential PET-OMat, screening and relaxations of candidate slabs, 3 runs (at most 112 atoms): from 28 s (1 face) to 5.5 min (12 faces) on 16 vCPUs (AMD EPYC), summing to 6.8 min.", "r²SCAN relaxation in a fixed cell, 3 runs (cell with vacuum): from 21 s (32 atoms, 45 k-points, 6 steps) to 37 s (32 atoms, 36 k-points, 6 steps) on 16 vCPUs, summing to 89 s.", "r²SCAN single point, 4 runs: from 28 s (32 atoms, 65 k-points, cell with vacuum) to 54 s (24 atoms, 91 k-points, cell with vacuum) on 16 vCPUs, summing to 2.6 min.", "r²SCAN single point, 2 runs (8 atoms): 42 s (1,456 k-points) and 64 s (1,430 k-points) on 4 vCPUs (Intel Xeon).", "Together these used 3.0 vCPU-hours.", "These runs were for 3 cuts of its faces together."]}}